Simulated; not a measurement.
{"formula": "CaP2N4", "space_group": "Cc", "property": "refractive index and optical absorption", "method": {"name": "r²SCAN by independent particles, moved to HSE06's gap, without excitons, local fields, phonons or spin–orbit coupling", "program": "dft", "known_error": "In our tests on 54 crystals with direct gaps over 1.2 eV, it missed the refractive index measured below the gap by 3% on average, while Abbe numbers were about a quarter too high, and absorption near the edge was often only half the measured."}, "notes": ["The remaining notes are on the crystal's structure and ground state.", "The gap in r²SCAN is typically 20 to 30% too narrow, by our tests."], "caution": "The crystal's structure or ground state is in some doubt; see the notes after the results.", "values": {"refractive_index_at_long_wavelengths": 2.01, "electronic_permittivity": 4.03, "refractive_index_at_589_nm": 2.04, "refractive_index_at_589_nm_by_polarisation": {"along b": 2.01, "at 12° from c": 2.03, "at 27° from a": 2.08}, "birefringence_at_long_wavelengths": 0.068, "birefringence_at_589_nm": 0.073, "abbe_number": 42, "onset_of_direct_absorption_at_1_per_μm_eV": 5.24, "onset_above_band_gap_eV": 0.23, "onset_of_direct_absorption_at_10_per_μm_eV": 5.79, "direct_absorption_at_589_nm_per_μm": 0, "efficiency_of_an_ideal_solar_cell_0.5_μm_thick_by_direct_absorption_percent": 0.0}, "structure": {"cell": {"a": 6.896, "b": 11.502, "c": 5.325, "beta": 129.46}, "sites": [["Ca", "4a", 0, 0.1299, 0], ["P", "4a", 0.0099, 0.4793, 0.1313], ["P", "4a", 0.3095, 0.1853, 0.7864], ["N", "4a", 0.0294, 0.2367, 0.591], ["N", "4a", 0.1848, 0.492, 0.0233], ["N", "4a", 0.2685, 0.0626, 0.9044], ["N", "4a", 0.3978, 0.1561, 0.5649]], "relaxed_in": "r²SCAN", "starting_structure": "a guess, made by putting other elements into another crystal's structure, and relaxing or resizing it with learned potentials"}, "ground_state": {"method": "r²SCAN", "program": "dft", "energy_above_hull_meV_per_atom": 77, "magnetic_order": "none"}, "notes_on_the_results": {"notes": ["Every transition is moved up by 0.92 eV, which makes the least direct gap 5.22 eV, as in HSE06. The band gap in HSE06 is 5.00 eV, and without phonons nothing is absorbed between the two.", "The transition across r²SCAN's least direct gap, at Γ, is weak: its Kane energy 2|p|²/m is 0.31 eV, as a mean over polarisations. The first transition at that point whose mean Kane energy is 1 eV or more lies 0.56 eV higher.", "Some polarisation reaches 1 per μm at 5.22 eV, and at 5.79 eV all of them do, a spread of 0.56 eV. The first polarisation lies along b and the last at 13° from c, 90° apart.", "Up to 12 eV, the mean ε₂, smoothed, has a peak of 5.8 at 9.5 eV.", "The onsets share the error of HSE06's gap. In our tests on crystals other than halides to which it gave 4 to 6 eV, HSE06 missed 14 measured band gaps by 0.4 eV on average, nearly always too narrow, and 28 edges of absorption by as much, either way.", "The remaining notes are on the crystal's structure and ground state.", "The crystal lies 77 meV per atom above another structure of this formula, one from our own calculations in space group Ama2."]}, "run_times": {"this_property": ["HSE06 single point with band energies (14 atoms, 45 k-points, bands at 6 k-points): 20 s on 16 vCPUs (AMD EPYC).", "r²SCAN single point with independent-particle optics, 2 runs (14 atoms, 120 k-points): 24 s (1 k-point for the optics, 34 empty bands) and 3.6 min (48 empty bands) on 4 vCPUs (AMD EPYC).", "Together these used 21 vCPU-minutes."]}}